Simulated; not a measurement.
{"formula": "KTiPSe5", "space_group": "C2/m", "property": "electric field gradients and quadrupole couplings", "method": {"name": "r²SCAN+rVV10", "program": "dft", "known_error": "In our tests on 74 crystals, 83 quadrupole couplings of various elements lay typically 10% from the measured ones, and within 25% four times in five, though small ones can be far off."}, "notes": ["The gradients are for atoms at rest. Vzz is the tensor's principal value of largest size. A coupling is the size of eQVzz/h, for the isotope's tabulated quadrupole moment Q (Stone, IAEA, INDC(NDS)-0833, 2021). A site's number counts its element's sites in the structure's order."], "caution": "Some of these results are doubtful; see the notes after them.", "values": {"sites": {"K": {"Vzz_1e21_V_per_m2": -1.53, "asymmetry": 0.12, "isotope": "39K", "quadrupole_coupling_size_MHz": 2.23, "highest_NQR_line_MHz": 1.12}, "Ti": {"Vzz_1e21_V_per_m2": -2.74, "asymmetry": 0.36, "Vzz_axis": "at 58° to its shortest bond (to Se)", "isotope": "49Ti", "quadrupole_coupling_size_MHz": 16.4, "highest_NQR_line_MHz": 3.46}, "P": {"Vzz_1e21_V_per_m2": 1.88, "asymmetry": 0.89}, "Se1": {"Vzz_1e21_V_per_m2": 5.42, "asymmetry": 0.62}, "Se2": {"Vzz_1e21_V_per_m2": 46.1, "asymmetry": 0.0}, "Se3": {"Vzz_1e21_V_per_m2": 35.1, "asymmetry": 0.13}, "Se4": {"Vzz_1e21_V_per_m2": 40.2, "asymmetry": 0.28}}}, "structure": {"cell": {"a": 18.388, "b": 7.361, "c": 6.582, "beta": 98.51}, "sites": [["K", "4i", 0.229, 0, 0.2269], ["Ti", "4g", 0, 0.2243, 0], ["P", "4i", 0.3631, 0, 0.7822], ["Se", "4i", 0.0622, 0, 0.8162], ["Se", "4i", 0.2447, 0, 0.7362], ["Se", "4i", 0.4143, 0, 0.1137], ["Se", "8j", 0.0861, 0.2591, 0.3412]], "relaxed_in": "r²SCAN+rVV10", "starting_structure": "a calculated one from the Materials Project"}, "ground_state": {"method": "r²SCAN+rVV10", "program": "dft", "energy_above_hull_meV_per_atom": 0, "magnetic_order": "none"}, "notes_on_the_results": {"notes": ["Where the asymmetry is near 1, Vzz's sign and axis say little.", "The remaining notes are on the crystal's structure and ground state.", "At its size, the gap in r²SCAN+rVV10 is typically 20 to 40% too narrow, by our tests, and can be under half the real one."]}, "run_times": {"this_property": ["r²SCAN+rVV10 single point with electric field gradients (16 atoms, 90 k-points): 16 s on 16 vCPUs (AMD EPYC)."]}}